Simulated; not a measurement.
{"what": "The least recoil energy that knocks HfCl off a surface, as in sputtering and in the ion step of plasma atomic layer etching", "surface": "a rearranged form of bare monoclinic HfO₂(001), then modified (added HCl: 1 in the cell, or 0.9 per nm²)", "kick": "It's given to the group HfCl, led by its Hf, with ligands that it shared with its neighbours, along the outward normal. All its atoms get the same velocity, whereas a real collision usually hits one. Of a recoil of the Hf alone, only 83% would be the motion of the group as a whole, so its threshold could be quite different.", "series": "Other records change the material, its ending, the modifier, its coverage, the kicked atoms or the angle.", "method": "Born–Oppenheimer molecular dynamics in plane-wave PAW DFT, with r²SCAN in VASP, a cutoff of 400 eV and no dipole correction. It has Γ alone, Gaussian smearing of 0.08 eV, whose free energy it follows, and the PAW files Cl, H, Hf_pv and O.", "search": "The kicked atoms are given one common velocity, and the rest start still, at 0 K. Velocity Verlet moves them on VASP's forces, with no thermostat and a time step that keeps each move under about 0.1 Å. As bonds stretch, the electrons are solved again from spin-polarised starts, and a lower state is taken. A trial near the threshold then goes back to about where that state became the lower. The energy that it still gains is added to the outward motion of the kicked atoms and their ligands. A trial ends once the leading atom has turned back, or has come clear, with whatever it carries, by 2.5 Å more than the covalent radii's sum and at least 4 Å, or by 0.8 Å less once it's over the whole slab and pulled by under 0.2 eV/Å. One that does neither in 1.6 ps or 700 steps, or that nears the slab's next image, counts as not leaving. One that is clear counts as leaving if it has energy to spare. That is its kinetic energy along the normal, less the binding that remains and the numerical drift of the total energy, of which a hot molecule, or one with atoms that weren't kicked, is charged only its rise's share. The binding comes from the slab and the fragment calculated apart, each neutral and as it stands. Kicks are tried until one that takes it off and one that doesn't lie within 6%. That assumes that a stronger kick never does less, which can fail where the atom runs into others or can take them with it. Where that seemed likely, a weaker kick was tried too.", "limits": "This is one site and one direction, and counts only the first flight. What leaves is taken to be neutral, and the electrons stay in their lowest state that was found. Their total spin is free to change, which a real flight may be too quick for, and would then cost more. There are no vibrations, which would spread the threshold, and no spin–orbit coupling, which would lower it for a heavy open-shell atom. It isn't the ion energy at which sputtering begins, since an ion passes on only part of its energy, and that has to be turned outwards.", "check_against_measurements": "Three thresholds in r²SCAN were checked against electron-beam damage. A threshold's largest part is the energy to free an atom, which was checked by 24 elements' cohesive energies, without zero-point or spin–orbit terms. In r²SCAN those are a mean of 0.36 eV (6%) off, and the differences between elements 0.51 eV (25%), of which 94% have the right sign. The three thresholds meet the marks that were set beforehand, and those differences miss theirs, of 20%. Neither check has a surface of this sort, so it's unchecked.", "slab": "Hf₃₂ClHO₆₄, over 106 Å². The slab was cut from the bulk crystal, with 4 trilayers, of which the lowest is held. Its back is bare and relaxed. All that, and any count in its name, describes the surface as it was first made. A further search with nothing added, on learned potentials and then in DFT, found a rearranged form, which is the start here. Its energy against the first, in eV a cell, is -0.35 in r²SCAN+rVV10, -0.07 in RPBE and -0.15 in rev-vdW-DF2. Back bonds broken: 2 Hf–O. New ones: 2 Hf–O. A real surface needn't have this form. The modified layer is the lowest, in r²SCAN+rVV10 in our DFT code, of those that learned potentials proposed after 4,850 trial structures. A plasma leaves a layer that is less ordered, and often thicker. Its lattice is r²SCAN+rVV10's, from our DFT code. Its free atoms were relaxed in r²SCAN in VASP, to a largest force of 0.03 eV/Å.", "threshold_in_r²SCAN": {"eV": 18.7, "between_eV": [17.77, 18.75], "found": "where the spare energy vanishes, by interpolation", "the_Hf_leaves_just_above_it_as": "HfClO₂", "note": "After a kick of 17.77 eV, HfClO₂ comes clear, but too slowly along the normal to get away. It then still has 1.4 eV of sideways motion, and wasn't followed further, so it might bounce off, and a kick under this threshold remove it in the end."}, "doubts": ["Some of these results are doubtful; see the notes after them."], "the_kicked_atoms": {"about": "In r²SCAN, before the kick. Bonds are judged by distance, up to 1.25 times the covalent radii's sum, but none is counted between a compound's cations, and only one for an H on a non-metal. Bader's charges scatter by about 0.1 e between like atoms.", "kicked_mass_Da": 213.9, "depth_of_the_Hf_under_the_highest_atom_Å": 1.97, "bonds_to_the_rest_Å": {"Hf–O": [1.95, 2.0, 2.13, 2.17, 2.19], "Cl–Hf": [2.74]}, "bonds_within_the_group_Å": {"Hf–Cl": [2.56]}, "in_the_way": "Going straight, a kicked Hf would pass 1.75 Å from O 92. They're 1.95 Å apart at rest, and their covalent radii sum to 2.41. That atom is carried off too.", "Bader_charges_e": {"the_kicked_Hf": 2.57, "the_whole_group": 1.86, "mean_of_the_atoms_that_hold_it": {"Hf": 2.61, "O": -1.28}}, "the_slab's_gap_on_these_k_points_eV": 4.29}, "frozen_removal_energy": {"about": "The energy to take the kicked atoms far away with every atom frozen, theirs and the slab's, as single points on the r²SCAN structure. The slab and the free atoms are each neutral, and each the lowest that a few starting spins led to. The other methods start from r²SCAN's electronic states, and only rVV10 has long-range dispersion. Nothing relaxes, so it's more than a desorption energy.", "eV": {"r²SCAN": 20.93, "r²SCAN+rVV10": 21.41, "PBEsol": 21.03, "RPBE": 18.53, "HSE06": 20.69}, "the_methods": "agree that it costs energy", "spread_eV": 2.88, "spread_%_of_r²SCAN's": 13.8, "moments_in_r²SCAN_μB": {"free HfCl": 1, "the slab that is left": 3.0}}, "trials_in_r²SCAN": [{"kick_eV": 17.77, "outcome": "HfClO₂ comes clear, but would fall back", "after_fs": 355, "steps_calculated": 237, "highest_rise_of_the_group's_centre_Å": 5.67, "binding_that_remains_eV": 1.43, "spare_eV": -1.35, "drift_of_the_total_energy_%_of_the_kick": 3.2}, {"kick_eV": 18.75, "outcome": "HfClO₂ leaves", "after_fs": 283, "steps_calculated": 189, "highest_rise_of_the_group's_centre_Å": 5.96, "kinetic_energy_along_the_normal_eV": 1.56, "binding_that_remains_eV": 1.35, "spare_eV": 0.02, "drift_of_the_total_energy_%_of_the_kick": 2.8}, {"kick_eV": 19.75, "outcome": "HfClO₂ leaves", "after_fs": 246, "steps_calculated": 164, "highest_rise_of_the_group's_centre_Å": 5.96, "kinetic_energy_along_the_normal_eV": 2.89, "binding_that_remains_eV": 1.34, "spare_eV": 1.36, "drift_of_the_total_energy_%_of_the_kick": 2.3}, {"kick_eV": 29.61, "outcome": "HfClO₂ leaves", "after_fs": 135, "steps_calculated": 90, "highest_rise_of_the_group's_centre_Å": 5.36, "kinetic_energy_along_the_normal_eV": 13.88, "binding_that_remains_eV": 1.25, "spare_eV": 12.4, "gained_by_changes_of_spin_state_eV": 0.03, "drift_of_the_total_energy_%_of_the_kick": 1.1}], "the_slowest_flight_that_left": {"about": "In r²SCAN, after the kick of 18.75 eV. The rise, the kinetic energy and the pull are along the normal, for the centre of mass of the kicked atoms with any ligands that hung on them, less any that have broken away. Their moment is that within the PAW spheres, which hold only part of it.", "columns": ["fs", "rise_Å", "kinetic_energy_eV", "the_cell's_potential_energy_eV", "pull_back_eV_per_Å", "moment_μB"], "rows": [[13.3, 0.54, 17.02, 1.52, 4.8, 0.0], [26.8, 1.05, 14.63, 3.33, 4.42, 0.0], [40.3, 1.52, 12.74, 4.79, 3.52, 0.0], [55.3, 2.01, 11.28, 6.18, 2.67, 0.0], [71.8, 2.52, 9.35, 7.14, 5.29, 0.0], [91.3, 3.04, 6.45, 8.83, 4.27, 0.0], [112.3, 3.52, 5.22, 10.26, 3.87, 0.0], [137.8, 4.01, 3.54, 11.31, -0.03, 0.0], [166.3, 4.5, 2.77, 11.96, 2.34, 0.0], [200.8, 5.02, 2.07, 12.75, 2.46, 0.0], [239.8, 5.5, 1.39, 13.64, 1.23, 0.0]], "hardest_pull_eV_per_Å": 6.0, "at_a_rise_of_Å": 2.73, "as_HfClO₂_comes_clear": {"angle_from_the_normal_deg": 37, "kinetic_energy_of_its_sideways_motion_eV": 0.91, "kinetic_energy_of_its_rotation_and_vibration_eV": 1.43, "kinetic_energy_of_the_slab_eV": 1.79, "largest_move_of_an_atom_of_the_slab_Å": 1.14}}, "tests_of_the_method": {"The frozen removal energy in r²SCAN on a shifted 2×2 mesh": {"eV": 20.96, "difference_eV": 0.03, "difference_%": 0.1}}, "structure": {"about": "In Å, with atoms counted from 0.", "cell": [[10.179, 0.0, 0.0], [0.0, 10.368, 0.0], [0.0, 0.0, 25.1]], "symbols": ["O", "O", "O", "O", "O", "O", "O", "O", "Hf", "Hf", "Hf", "Hf", "Hf", "Hf", "Hf", "Hf", "O", "O", "O", "O", "O", "O", "O", "O", "O", "O", "O", "O", "O", "O", "O", "O", "Hf", "Hf", "Hf", "Hf", "Hf", "Hf", "Hf", "Hf", "O", "O", "O", "O", "O", "O", "O", "O", "O", "O", "O", "O", "O", "O", "O", "O", "Hf", "Hf", "Hf", "Hf", "Hf", "Hf", "Hf", "Hf", "O", "O", "O", "O", "O", "O", "O", "O", "O", "O", "O", "O", "O", "O", "O", "O", "Hf", "Hf", "Hf", "Hf", "Hf", "Hf", "Hf", "Hf", "O", "O", "O", "O", "O", "O", "O", "O", "Cl", "H"], "positions": [[4.043, 3.686, 2.0], [4.043, 8.87, 2.0], [9.132, 3.686, 2.0], [9.132, 8.87, 2.0], [1.29, 1.035, 2.263], [1.29, 6.219, 2.263], [6.38, 1.035, 2.263], [6.38, 6.219, 2.263], [2.806, 4.949, 2.895], [2.806, 10.134, 2.895], [7.896, 4.949, 2.895], [7.896, 10.134, 2.895], [0.106, 2.399, 3.099], [0.106, 7.583, 3.099], [5.196, 2.399, 3.099], [5.196, 7.583, 3.099], [1.55, 3.67, 3.667], [1.55, 8.854, 3.667], [6.64, 3.67, 3.667], [6.64, 8.854, 3.667], [3.633, 1.3, 3.998], [3.633, 6.484, 3.998], [8.723, 1.3, 3.998], [8.723, 6.484, 3.998], [3.913, 3.973, 4.6], [3.924, 9.16, 4.561], [9.0, 3.981, 4.604], [9.008, 9.162, 4.574], [0.869, 1.606, 4.996], [0.861, 6.787, 4.986], [5.959, 1.601, 4.994], [5.96, 6.78, 4.978], [2.46, 2.817, 5.477], [2.482, 7.977, 5.444], [7.544, 2.818, 5.47], [7.569, 7.979, 5.449], [4.742, 0.224, 5.811], [4.753, 5.42, 5.819], [9.838, 0.23, 5.816], [9.838, 5.424, 5.828], [1.217, 4.168, 6.303], [1.231, 9.347, 6.279], [6.314, 4.166, 6.312], [6.314, 9.337, 6.288], [3.173, 1.283, 6.737], [3.176, 6.444, 6.674], [8.275, 1.31, 6.724], [8.282, 6.476, 6.706], [3.553, 3.801, 7.206], [3.621, 9.005, 7.093], [8.646, 3.836, 7.21], [8.702, 9.027, 7.125], [0.426, 0.987, 7.68], [0.48, 6.208, 7.665], [5.51, 0.973, 7.675], [5.578, 6.206, 7.631], [2.073, 4.962, 8.086], [2.083, 10.11, 8.055], [7.123, 4.958, 8.108], [7.155, 10.119, 8.056], [4.26, 2.31, 8.522], [4.444, 7.667, 8.467], [9.385, 2.372, 8.473], [9.503, 7.649, 8.463], [0.693, 3.686, 8.952], [0.902, 8.796, 8.962], [5.77, 3.658, 8.948], [6.031, 8.79, 9.009], [2.639, 1.25, 9.387], [2.954, 6.464, 9.277], [7.798, 1.278, 9.342], [7.983, 6.507, 9.323], [3.059, 3.943, 9.861], [3.347, 9.08, 9.658], [8.136, 3.929, 9.873], [8.366, 9.146, 9.724], [4.992, 1.564, 10.356], [5.351, 6.772, 10.308], [-0.013, 1.581, 10.399], [0.148, 6.867, 10.371], [1.464, 2.915, 10.814], [1.923, 7.845, 10.701], [6.458, 2.852, 10.796], [7.04, 7.822, 10.778], [3.395, 0.315, 11.143], [4.086, 5.398, 10.938], [8.682, 0.435, 11.011], [9.147, 5.373, 10.946], [0.351, 4.219, 11.748], [1.894, 9.496, 11.731], [5.419, 4.177, 11.753], [8.194, 9.137, 12.167], [2.6, 1.87, 12.008], [2.845, 6.521, 11.893], [7.594, 1.693, 11.953], [7.824, 6.396, 11.917], [5.244, -1.08, 12.245], [7.99, 9.119, 13.11]], "held_atoms": [0, 1, 2, 3, 4, 5, 6, 7, 8, 9, 10, 11, 12, 13, 14, 15, 16, 17, 18, 19, 20, 21, 22, 23], "kicked_atoms": [84, 96], "direction_of_the_kick": [0, 0, 1], "moves_of_over_0.2_Å_by_the_end_of_the_trial_at_18.75_eV": {"O 40": [-0.06, -0.09, 0.2], "O 48": [-0.06, 0.07, 0.28], "O 55": [0.16, 0.14, -0.08], "Hf 56": [-0.09, -0.07, 0.23], "Hf 57": [0.19, 0.14, 0.16], "Hf 58": [0.12, 0.14, -0.08], "Hf 60": [0.18, 0.16, 0.33], "Hf 63": [0.16, 0.14, 0.16], "O 64": [-0.03, -0.04, 0.39], "O 65": [0.2, 0.05, 0.18], "O 66": [0.06, 0.48, 0.4], "O 67": [0.23, -0.1, 0.0], "O 68": [0.07, 0.18, 0.05], "O 70": [0.02, -0.2, 0.07], "O 72": [-0.03, -0.08, 0.41], "O 73": [0.17, -0.15, 0.08], "O 74": [0.15, -0.13, 0.11], "O 75": [0.33, -0.26, 0.36], "O 76": [0.18, 0.43, 0.22], "O 77": [0.1, -0.01, 0.21], "O 78": [0.04, -0.33, 0.24], "O 79": [0.33, -0.29, -0.07], "Hf 80": [0.02, -0.28, 0.06], "Hf 81": [0.25, -0.18, -0.17], "Hf 82": [0.13, 0.35, 0.29], "Hf 83": [0.23, -0.31, 0.05], "Hf 84": [-1.22, 0.18, 5.94], "Hf 85": [0.12, -0.12, 0.25], "Hf 86": [-0.21, -0.08, 0.2], "Hf 87": [0.41, -0.38, 0.04], "O 88": [0.16, -0.38, 0.3], "O 89": [1.37, 0.0, 5.92], "O 90": [0.13, 0.18, 0.47], "O 91": [-0.73, -0.03, 0.04], "O 92": [-0.68, -1.37, 3.27], "O 95": [0.36, -0.35, -0.05], "Cl 96": [-3.85, 3.57, 6.06], "H 97": [-1.13, 0.13, -0.15]}}, "notes_on_the_results": {"doubts": ["At 18.75 eV, HfClO₂ came clear with no moment, though it has an odd number of electrons when neutral. So it's probably an ion there, and the binding that remains, 1.35 eV (7% of the kick), includes the cost of making it neutral. As an ion, it may leave after a weaker kick."]}, "run_times": ["r²SCAN relaxation in VASP (98 atoms): 577 s on 16 vCPUs (AMD EPYC).", "single point in VASP (r²SCAN), 8 runs (94 to 98 atoms): 141 to 4,287 s each on 16 vCPUs (AMD EPYC, Intel Xeon).", "single points of a free atom or molecule in VASP, in several spin states (r²SCAN), 5 runs (2 to 4 atoms): 88 to 448 s each on 16 vCPUs (AMD EPYC, Intel Xeon).", "a leg of a r²SCAN trajectory in VASP, 16 runs (98 atoms): 1,674 to 5,358 s each on 16 vCPUs (AMD EPYC, Intel Xeon).", "single points in VASP (r²SCAN, r²SCAN+rVV10, PBEsol, RPBE), 2 runs (96 to 98 atoms): 309 to 617 s each on 16 vCPUs (AMD EPYC).", "single points of a free atom or molecule in VASP, in several spin states (r²SCAN, r²SCAN+rVV10, PBEsol, RPBE) (2 atoms): 192 s on 16 vCPUs (AMD EPYC).", "r²SCAN single point in VASP, with Bader's charges by critic2 (98 atoms): 173 s on 16 vCPUs (Intel Xeon).", "single points in VASP (r²SCAN, HSE06), 2 runs (96 to 98 atoms): 698 to 2,575 s each on 16 vCPUs (AMD EPYC).", "single points of a free atom or molecule in VASP, in several spin states (r²SCAN, HSE06) (2 atoms): 168 s on 16 vCPUs (AMD EPYC)."]}